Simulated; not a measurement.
{"formula": "Nb3Bi", "space_group": "Pm-3n", "property": "electron–phonon coupling and superconductivity", "method": {"name": "Harmonic phonons and their coupling to the electrons by linear response in PBEsol, with spin–orbit coupling, and then the isotropic Eliashberg equations, with an assumed μ* of 0.13, the conventional value (arXiv:cond-mat/9604124), which we take at the phonons' root mean square energy", "program": "dft", "known_error": "In our tests on 11 heavy superconductors it gave 0.4 to 3.4 times the measured transition temperatures, and typically 0.8 times."}, "notes": ["The mesh of phonons stands for a supercell 16 Å wide. The electrons' smearing of 0.4 eV, with which the phonons were calculated, can hide a weak charge-density wave. For the sums over the Fermi surface, the phonons and their coupling were interpolated onto a much denser mesh.", "Our own script gets the gap at 0 K, which is Δ and not 2Δ, from the isotropic transition by Mitrović's fit, the coherence length from that gap, and the penetration depth from λ and the plasma energy, as means over directions for a crystal without defects.", "It's in PBEsol since we don't run r²SCAN's linear response with spin–orbit coupling."], "caution": "Some of these results are doubtful; see the notes after them.", "values": {"electron_phonon_coupling_lambda": 0.4, "lambda_by_the_element_that_moves": {"Nb": 0.34, "Bi": 0.06}, "three_lowest_branches_share_of_lambda_percent": 12, "most_strongly_coupled_share_of_the_zone_that_gives_half_of_lambda_percent": 20, "superconducting_temperature_K": 0.34, "superconducting_temperature_at_other_mu_star_K": {"0.10": 0.82, "0.16": 0.11}, "superconducting_temperature_anisotropic_K": 0.3, "superconducting_temperature_by_mcmillans_formula_K": 0.4, "superconducting_temperature_by_allen_and_dynes_formula_K": 0.4, "superconducting_gap_meV": 0.052, "london_penetration_depth_nm": 110, "coherence_length_nm": 910, "sommerfeld_coefficient_with_phonon_enhancement_mJ_per_K2_per_mol_of_formula_units": 4.6, "states_of_both_spins_at_fermi_level_per_eV_per_atom": 0.34, "plasma_energy_eV": 2.2, "root_mean_square_fermi_speed_1e6_m_per_s": 0.32, "coupling_weighted_logarithmic_mean_phonon_energy_meV": 18, "coupling_weighted_root_mean_square_phonon_energy_meV": 20, "lambda_times_mean_square_phonon_energy_meV2": 170, "phonon_energy_below_which_half_of_lambda_lies_meV": 20, "highest_phonon_energy_meV": 29}, "measured": ["Measured: superconducting temperature 4.5 K (A15 (Cr3Si type)).", "Measured: superconducting temperature 3.05 K (β-W type, phase formed at 32 kbar and 900 °C)."], "structure": {"cell": {"a": 5.354}, "sites": [["Nb", "6c", 0.25, 0, 0.5], ["Bi", "2a", 0, 0, 0]], "relaxed_in": "r²SCAN", "starting_structure": "a calculated one from the Materials Project"}, "ground_state": {"method": "r²SCAN", "program": "dft", "energy_above_hull_meV_per_atom": 0, "magnetic_order": "none"}, "notes_on_the_results": {"notes": ["The values aren't for the structure given, but for the one to which it relaxes again in PBEsol without spin–orbit coupling, where its volume is 2.5% smaller.", "The anisotropic transition temperature is from equations that let the gap vary over the Fermi surface, and follow the density of states away from the Fermi level. At a quarter of that temperature, the middle 90% of the states at the Fermi level have gaps of 0.036 to 0.052 meV, a spread of 35% of their mean. With a transition under 1 K, that spread is unsure, and isn't among the values.", "With an eighth of the points on the mesh for the Fermi surface, λ comes out 2% lower, and the transition within 0.1 K. The full mesh's density of states is within 3% of the converged one. The phonons' own mesh wasn't refined. The phonons were calculated directly at none of the wavevectors that would double the primitive cell, so an instability there could be missed."]}, "run_times": {"this_property": ["PBEsol single point, 2 runs (8 atoms): 5 s (54 k-points) and 7 s (686 k-points) on 4 vCPUs (Intel Xeon).", "PBEsol relaxation (8 atoms, 256 k-points, 5 steps): 8 s on 4 vCPUs (Intel Xeon).", "PBEsol+SOC DFPT electron–phonon coupling with its ground state, Boltzmann resistivity and Eliashberg equations (8 atoms, 6×6×6 k-mesh, 3×3×3 q-mesh, 16×16×16 fine k- and q-mesh): 17 min on 60 vCPUs (AMD EPYC).", "Together these used 18 vCPU-hours."]}}